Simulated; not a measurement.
{"formula": "RbNa2NiO2", "space_group": "I4/mmm", "property": "magnetic ordering temperature, exchange couplings and magnons", "method": {"name": "r²SCAN fit to collinear orders' energies, with a classical Monte Carlo", "program": "The DFT code and UppASD 6.0.2", "known_error": "On insulators in our tests, it came within a quarter of the measured ordering temperature for 8 of 17, and was mostly too high."}, "notes": ["These values belong to the calculated collinear order, which may well not be the real one, and another order would have others.", "The couplings are from the energies of collinear orders, with the relaxed crystal held. 16 runs were made, in cells of up to 24 atoms. The k-meshes have 45 to 100 points. The order's distortion, which is averaged out of the structure, is left out of these runs too. It lowers the calculated order, so the model can understate that order's stability and its ordering temperature.", "The Curie–Weiss temperature is much rougher than an ordering temperature, and can have the wrong sign where couplings compete.", "With the same couplings, quantum spins S would have mean-field and Curie–Weiss temperatures (S + 1)/S times as large as these classical ones.", "For Cr, Mn, Fe and Ni, r²SCAN's couplings are about 1.2 to 2.2 times too strong (judging by Alaei et al., arXiv:2504.15764). Classical spins order too low, which partly hides that in the temperature.", "The remaining notes are on the crystal's structure and ground state.", "r²SCAN can choose the wrong magnetic order, or give one to a crystal that really has none."], "caution": "Some of these results are doubtful; see the notes after them.", "values": {"neel_temperature_K": null}, "structure": {"cell": {"a": 4.619, "c": 9.465}, "sites": [["Rb", "2a", 0, 0, 0], ["Na", "4d", 0, 0.5, 0.25], ["Ni", "2b", 0, 0, 0.5], ["O", "4e", 0, 0, 0.3139]], "relaxed_in": "r²SCAN", "starting_structure": "a calculated one from the Materials Project"}, "ground_state": {"method": "r²SCAN", "program": "dft", "energy_above_hull_meV_per_atom": 21, "magnetic_order": "antiferromagnetic", "kind_of_order_is_decided_in_this_method": false}, "notes_on_the_results": {"notes": ["Those differ slightly, which adds to the error of any difference between the runs, and can by itself fail a check.", "The fit is too poor for any of the figures below to be given as a value. Such a misfit comes from couplings of more than two spins, from orbitals that are filled differently in different orders, or from longer couplings than could be fitted.", "They are fitted to E = −Σ J e·e over pairs of unit vectors, so a positive J favours parallel spins. There are 5 couplings, out to 9.2 Å, which take in those of longer bonds. Of the couplings, 3 are too small to tell from none, and taken as none. The fit misses the energies by 5.6 meV per spin, where those energies span 37 meV per spin. The spins are Ni 1.0 μB, by the orders' net moments.", "The chief couplings in meV, each with the first atom's number of such neighbours and how their spins lie: Ni–Ni −5.73 (4 at 4.62 Å, half opposed), +1.58 (16 at 8.70 Å, half opposed).", "All of one atom's couplings add up to: Ni 0.00 meV. In such a sum each counts as positive where it favours this order. Couplings that aren't listed change these sums markedly. In the model, parallel spins lie 1.2 meV per spin below this order, with the structure held.", "Cooled in UppASD, the model ends in a spiral or canted state, 13 meV per spin below this order. In that state the Ni–Ni pairs at 4.62 Å that are parallel in this order have a mean cosine of −0.65, and the Ni–Ni pairs at 8.70 Å that are opposed in this order have a mean cosine of +0.36.", "In a classical Monte Carlo (UppASD) the cooled state orders at 51 K, against 95 K in mean field. That state isn't the collinear order that was calculated. The Curie–Weiss temperature is +8.9 K for these classical spins.", "The remaining notes are on the crystal's structure and ground state.", "The magnetic order is undecided, since the lowest states are too close to rank with confidence.", "The gap depends on the order: in r²SCAN and on the same k-points, another state, with a net moment of 1.0 μB per formula unit, has a gap that is 0.10 eV narrower.", "In its magnetic order, a distortion strains the crystal by up to 0.3% and shifts atoms by up to 0.03 Å, which is averaged out in the structure that is given.", "Without a U, the gap in r²SCAN of a compound with moments on an open d shell can be several times too narrow."]}, "run_times": {"this_property": ["r²SCAN single point, 4 runs (12 atoms, spin-polarised): from 30 s (90 k-points) to 44 s (98 k-points) on 4 vCPUs (Intel Xeon), summing to 2.3 min.", "r²SCAN single point, 10 runs (24 atoms, spin-polarised): from 5 s (45 k-points) to 38 s (60 k-points) on 16 vCPUs, summing to 3.1 min.", "r²SCAN single point, 2 runs (12 atoms, 100 k-points, spin-polarised): 31 to 39 s each on 4 vCPUs (Intel Xeon).", "UppASD, classical Heisenberg Monte Carlo temperature scan with the model's ground state (2 spins and 20 couplings per cell, supercells of some thousands of spins): 35 s on 16 vCPUs (AMD EPYC).", "Together these used 73 vCPU-minutes."]}}